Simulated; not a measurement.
{"formula": "BaV8O16", "space_group": "P-1", "property": "refractive index and optical absorption", "method": {"name": "r²SCAN+U by independent particles, moved to HSE06's gap, without excitons, local fields, phonons or spin–orbit coupling", "program": "dft", "known_error": "We have no test on magnets, and in our tests on 54 other crystals with direct gaps over 1.2 eV, it missed the refractive index measured below the gap by 3% on average."}, "notes": ["HSE06 can hold up moments and open a false gap in a compound that is really a metal, as many with one d electron or a mixed valence are.", "The onsets share the error of HSE06's gap. In our tests on seven magnetic oxides of Ti or V, HSE06's gap was 0.9 to 2.2 eV wider than the measured one.", "Coordinates of k are in the reciprocal axes of the conventional cell.", "The remaining notes are on the crystal's structure and ground state.", "In our tests on oxides, the gap in r²SCAN with a U missed measured ones by 0.5 eV on average, and was about as often too wide as too narrow.", "r²SCAN+U can choose the wrong magnetic order, or give one to a crystal that really has none."], "caution": "Some of these results are doubtful; see the notes after them.", "values": {"refractive_index_at_long_wavelengths": 2.61, "electronic_permittivity": 6.82, "refractive_index_at_589_nm": 2.21, "refractive_index_at_589_nm_by_polarisation": {"at 37° from c": 2.03, "at 31° from a": 2.22, "at 30° from b": 2.4}, "birefringence_at_long_wavelengths": 0.242, "birefringence_at_589_nm": 0.372, "abbe_number": null, "onset_of_direct_absorption_at_1_per_μm_eV": 1.41, "onset_above_band_gap_eV": 0.11, "onset_of_direct_absorption_at_10_per_μm_eV": 1.46, "direct_absorption_at_589_nm_per_μm": 13, "efficiency_of_an_ideal_solar_cell_0.5_μm_thick_by_direct_absorption_percent": 29.8}, "structure": {"cell": {"a": 6.013, "b": 7.064, "c": 7.16, "alpha": 87.21, "beta": 78.24, "gamma": 77.89}, "sites": [["Ba", "1a", 0, 0, 0], ["V", "2i", 0.0842, 0.5023, 0.1793], ["V", "2i", 0.1723, 0.8154, 0.5004], ["V", "2i", 0.3361, 0.1856, 0.4885], ["V", "2i", 0.4204, 0.488, 0.8208], ["O", "2i", 0.0228, 0.2958, 0.6354], ["O", "2i", 0.1454, 0.0408, 0.3585], ["O", "2i", 0.161, 0.6369, 0.7042], ["O", "2i", 0.1613, 0.3538, 0.9615], ["O", "2i", 0.3217, 0.6439, 0.0523], ["O", "2i", 0.3265, 0.3671, 0.301], ["O", "2i", 0.3481, 0.9556, 0.6388], ["O", "2i", 0.4794, 0.7011, 0.3797]], "relaxed_in": "r²SCAN+U (U = 1 eV on V)", "starting_structure": "a calculated one from the Alexandria database"}, "ground_state": {"method": "r²SCAN+U", "program": "dft", "energy_above_hull_meV_per_atom": 5, "magnetic_order": "ferromagnetic", "kind_of_order_is_decided_in_this_method": false}, "notes_on_the_results": {"notes": ["Every transition is moved up by 1.05 eV, which makes the least direct gap 1.41 eV, as in HSE06. The band gap in HSE06 is 1.30 eV, and without phonons nothing is absorbed between the two.", "The transition across r²SCAN+U's least direct gap, at a point near k = (0.4, 0.18, −0.23), is forbidden or nearly so: its Kane energy 2|p|²/m is under 0.01 eV. No transition at that point up to 3.0 eV higher has a mean Kane energy of 1 eV. But absorption is strong just above that gap, so the transition across the least direct gap doesn't describe the edge.", "The polarisations' onsets lie close together: their spread, from where one reaches 1 per μm to where all do, is 0.03 eV.", "Up to 8 eV, the mean ε₂, smoothed, has peaks of 4.6 at 1.7 eV, 4.0 at 2.5 eV and 6.2 at 5.4 eV.", "Light of 589 nm lies above the direct gap, so the index there is the real part of a complex one, which we haven't tested and which can change fast with the wavelength. The mean index doesn't rise from 656 nm to 486, where it is 2.54 and 2.20, so it has no Abbe number.", "Sunlight (AM1.5G) offers 35.8 mA/cm² above the band gap of 1.30 eV, of which a film 500 nm thick on a mirror, with no reflection at its front, absorbs 32.3 by direct transitions. With only the radiative loss of a perfect absorber with that gap, a film's efficiency would be 29.8%. That is as uncertain as the absorption near the edge.", "The shift exceeds the gap that it corrects, so the strength of the absorption near the edge is uncertain. Where that absorption is strong, the index is uncertain too, even at long wavelengths. In a magnet one shift for all transitions is crude, and those within an ion's own shell, which colour many such crystals, are missing.", "The remaining notes are on the crystal's structure and ground state.", "The magnetic order is undecided, since the lowest states are too close to rank with confidence.", "The gap depends on the order: in r²SCAN+U and on the same k-points, another state, with opposed spins and no net moment, has a gap that is 0.25 eV wider."]}, "run_times": {"this_property": ["HSE06 single point with band energies (25 atoms, 36 k-points, bands at 4 k-points, spin-polarised): 3.3 min on 16 vCPUs (Intel Xeon).", "r²SCAN+U single point with independent-particle optics, 2 runs (25 atoms, 144 k-points, spin-polarised): 1.8 min (1 k-point for the optics, 74 empty bands) and 42 min (112 empty bands) on 16 vCPUs (AMD EPYC).", "Together these used 12 vCPU-hours."]}}